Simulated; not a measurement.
{"formula": "K4IrO4", "space_group": "C2/m", "property": "magnetic ground state among collinear orders", "method": {"name": "r²SCAN", "program": "dft", "known_error": "On insulators without a U in our tests, it told rightly whether a magnet has a net moment or is an antiferromagnet in 124 of 135, missed measured ordered moments by 0.4 μB on average, and gave an order to 9 of 22 that really have none. Its competing phases and elements may have used one too. Put on one zero, their energies agreed within 0.13 meV per atom in nine of ten, but about one magnetic run in fifty ended in another state."}, "notes": ["The moments are spins alone, and a site's is that within a sphere whose radius is about 0.4 of its atom's shortest bond. That holds only a third to three quarters of a 4d or 5d ion's spin.", "The values with spin–orbit coupling rest on a further run, with no atom moved and the spins started along c. All the others leave it out.", "With spin–orbit coupling a gap in r²SCAN is usually too narrow, so it needn't be nearer the real one than the gap without.", "The magnetic orders were compared without spin–orbit coupling, which is strong on Ir, and can change which is lowest."], "caution": "Some of these results are doubtful; see the notes after them.", "structure": {"cell": {"a": 9.13, "b": 6.313, "c": 6.134, "beta": 105.58}, "sites": [["K", "4i", 0.192, 0, 0.586], ["K", "4i", 0.3783, 0, 0.1382], ["Ir", "2a", 0, 0, 0], ["O", "8j", 0.1102, 0.2137, 0.1993]], "relaxed_in": "r²SCAN", "starting_structure": "a calculated one from the Materials Project"}, "values": {"magnetic_order": "antiferromagnetic", "kind_of_order_is_decided_in_this_method": true, "net_moment_μB_per_formula_unit": 0.0, "site_moments_μB": {"Ir": [1.17, -1.17], "O": [0.27, -0.27]}, "with_spin_orbit": {"sizes_of_spin_moments_μB": {"Ir": 1.12, "O": 0.26}}, "without_it_on_the_same_k_points": {"sizes_of_spin_moments_μB": {"Ir": 1.17, "O": 0.27}}, "list_of_orders": [{"order": "the ground state's order (spins opposed in half of the Ir–Ir pairs at 5.55 Å and all at 6.13 Å)", "energy_meV_per_magnetic_atom": -2.2}, {"order": "spins opposed in half of the Ir–Ir pairs at 5.55 Å and none at 6.13 Å", "energy_meV_per_magnetic_atom": -2.1}, {"order": "spins opposed in all of the Ir–Ir pairs at 5.55 Å and all at 6.13 Å", "energy_meV_per_magnetic_atom": -0.7}, {"order": "spins opposed in all of the Ir–Ir pairs at 5.55 Å and none at 6.13 Å", "energy_meV_per_magnetic_atom": -0.1}, {"order": "parallel spins", "energy_meV_per_magnetic_atom": 0}]}, "ground_state": {"method": "r²SCAN", "program": "dft", "energy_above_hull_meV_per_atom": 0}, "notes_on_the_results": {"notes": ["By their coarse meshes of k-points, the list's energies can be several meV off.", "Spins are opposed in half of the Ir–Ir pairs at 5.55 Å and in all at 6.13 Å. The spins form alternating (1 1 −1) layers, 4.2 Å apart.", "This is the lowest state found from seven collinear starts. The list's distances and energies, per Ir, are from rougher runs with fewer k-points, on the structure relaxed from parallel spins. With the full k-points, and relaxed only where that promised a gain, this state lies 2.2 meV per Ir below parallel spins. Relaxing this order promised next to no gain, so its structure is the one to which the parallel start relaxed. The list leaves out further states, from +0.1 up.", "Without a U, the gap in r²SCAN of a compound with moments on an open d shell can be several times too narrow."]}}